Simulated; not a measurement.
{"formula": "BaPaZnP3", "space_group": "P2_1/m", "property": "orbital make-up of the electronic states", "method": {"name": "r²SCAN+rVV10, with Löwdin's projections of the states", "program": "our DFT code", "known_error": "In our tests on 61 crystals, our DFT code and VASP agreed within 0.05 eV on a centre and 1 point on a share nine times in ten, but another choice of orbitals often changes a share by 10 to 60% of itself, and typically moves a centre by 0.1 eV, or by 0.3 for an early metal's d and 0.7 for a metal's p."}, "notes": ["Our DFT code projects the states on free atoms' orbitals, made orthogonal by Löwdin's method, and our own script averages over energy, so counts and shares are approximate.", "A shell's centre is the mean energy of the middle 80% of its filled states, over all its element's atoms, and its marks are the means around their 10% and 90% points. Its count includes its share of the bonds, so a formally empty shell has one too.", "In our tests against measurement (in arXiv:1505.05245 and arXiv:2007.11150), r²SCAN put the d states of Zn and Cd 1.6 to 3.2 eV too high.", "Energies are from the valence-band top, and states are counted down to −12 eV, or −17 for Ba 5p, Pa 6d, Zn 3d and P 3p. A shell may have gaps between its marks, so its centre is a mean and needn't be a level. Weight in a distant band can pull a mark far out, and the centre too.", "In reality the 5f states of Pa are much changed by spin–orbit coupling and by correlation, which are left out, so their figures are only a rough guide.", "The shares of the highest filled and the lowest empty state are means over any states that are degenerate with them. Those within 0.3 eV can differ, since a flatter band nearby can outweigh that state.", "The rest of the states lies in shells that aren't named, such as most elements' outer s, or in no orbital, as between the atoms. Most metals' empty p shells aren't projected on, so their neighbours' counts and shares take in part of that weight.", "The empty d shell of Ba is projected on for the shares, and not for the counts.", "The d shells of Ba and Pa are wide enough to take in part of the neighbours' states, so their weight in the filled states can be too high.", "These states are calculated without spin–orbit coupling, which would split Ba 5p.", "The remaining notes are on the crystal's structure and ground state.", "Few compounds of Pa have been made, so a missing competing phase is likelier than usual."], "caution": "The crystal's structure or ground state is in some doubt; see the notes after the results.", "values": {"filled_shells": {"Ba 5p": {"electrons_per_atom": 6.0, "centre_eV": -12.74, "lower_mark_eV": -13.0, "upper_mark_eV": -11.9}, "Pa 6d": {"electrons_per_atom": 3.0, "centre_eV": null, "lower_mark_eV": null, "upper_mark_eV": -1.0}, "Pa 5f": {"electrons_per_atom": 1.6, "centre_eV": -0.76, "lower_mark_eV": -3.0, "upper_mark_eV": -0.2}, "Zn 3d": {"electrons_per_atom": 10.0, "centre_eV": -6.7, "lower_mark_eV": -7.1, "upper_mark_eV": -6.4}, "P 3p": {"electrons_per_atom": 4.1, "centre_eV": -1.57, "lower_mark_eV": -3.7, "upper_mark_eV": -0.4}}, "shares_within_0.3_eV_of_the_valence_band_top_percent": {"P 3p": 66, "Pa 5f": 22, "Ba 5d": 4, "Pa 6d": 2, "Zn 3d": 2, "the rest": 3}, "shares_within_0.3_eV_of_the_conduction_band_bottom_percent": {"Pa 5f": 49, "Pa 6d": 20, "Ba 5d": 19, "P 3p": 6, "the rest": 6}, "shares_of_the_highest_filled_state_percent": {"P 3p": 67, "Pa 5f": 18, "Ba 5d": 6, "Pa 6d": 3, "Zn 3d": 2, "the rest": 4}, "shares_of_the_lowest_empty_state_percent": {"Ba 5d": 37, "Pa 6d": 33, "Pa 5f": 12, "P 3p": 8, "the rest": 9}}, "structure": {"cell": {"a": 8.622, "b": 4.094, "c": 9.109, "beta": 105.5}, "sites": [["Ba", "2e", 0.1992, 0.25, 0.242], ["Pa", "2e", 0.6766, 0.25, 0.1583], ["Zn", "2e", 0.0856, 0.25, 0.5975], ["P", "2e", 0.1183, 0.25, 0.8653], ["P", "2e", 0.5398, 0.25, 0.8465], ["P", "2e", 0.793, 0.25, 0.4713]], "relaxed_in": "r²SCAN+rVV10", "starting_structure": "a calculated one from the Alexandria database"}, "ground_state": {"method": "r²SCAN+rVV10", "program": "our DFT code", "energy_above_hull_meV_per_atom": 29, "magnetic_order": "none"}, "notes_on_the_results": {"notes": ["Part of Pa 6d lies far down, among the s bands, which pull its lower mark down to −9.3 eV, and can pull its centre too, which comes out at −3.28 eV, so neither is given as a value.", "The highest energy at which Ba 5p holds most of the states is −12.42 eV, and the next band begins 1.60 eV above that.", "The remaining notes are on the crystal's structure and ground state.", "At its size, the gap in r²SCAN+rVV10 is typically 20 to 40% too narrow, by our tests, and can be under half the real one."]}, "run_times": {"this_property": ["Our DFT code, r²SCAN+rVV10 single point with density of states, 2 runs (12 atoms, 54 k-points, 686-point k-mesh for the density of states): 65 to 72 s each on 16 vCPUs (Intel Xeon).", "Of these, the runs added for the analysis of the shells (methods run: r²SCAN+rVV10) used 17 vCPU-minutes.", "Of these, the runs added for the analysis of the band edges (methods run: r²SCAN+rVV10) used 19 vCPU-minutes.", "A calculation may also rest on runs that weren't added for it."]}}